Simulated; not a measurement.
{"formula": "InO", "space_group": "I4/mmm", "property": "spin–orbit splittings at the band edges", "method": {"name": "r²SCAN with spin–orbit coupling", "program": "dft", "known_error": "In our tests on 11 semiconductors with no atom heavier than tellurium, r²SCAN's split-off energies were typically 5% under the measured ones (in Carrier and Wei, arXiv:cond-mat/0403409), while its gaps are usually too narrow, and its spin splittings have had only one test against measurement (Sakano et al., arXiv:1205.3005)."}, "notes": ["The bands, and so the gap, were made self-consistent with spin–orbit coupling, with no atom moved.", "The crystal has an inversion, which with time reversal keeps every level twofold, so no band's spins are split.", "Coordinates of k are in the reciprocal axes of the conventional cell.", "The remaining notes are on the crystal's structure and ground state.", "The gap of an oxide of Zn, Cd, In or tetravalent Sn in r²SCAN is often half the real one."], "structure": {"cell": {"a": 3.914, "c": 9.507}, "sites": [["In", "4e", 0, 0, 0.1458], ["O", "4d", 0, 0.5, 0.25]], "relaxed_in": "r²SCAN", "starting_structure": "a calculated one from the Alexandria database"}, "values": {"r²SCAN_gap_without_the_coupling_eV": 1.07, "r²SCAN_gap_with_the_coupling_eV": 1.08, "valence_top_at": "zone-boundary point k = (0, 0, 1)", "conduction_bottom_at": "zone-boundary point k = (0, 0, 1)", "valence_spin_splitting_meV": 0, "valence_spin_splitting_coefficient_α_eV_Å": 0, "conduction_spin_splitting_meV": 0, "conduction_spin_splitting_coefficient_α_eV_Å": 0}, "ground_state": {"method": "r²SCAN", "program": "dft", "energy_above_hull_meV_per_atom": 0, "magnetic_order": "none"}, "notes_on_the_results": {"notes": ["Without the coupling, neither edge is a threefold level that lies clear of the other bands, so no split-off energy is given."]}, "run_times": {"this_property": ["r²SCAN+SOC single point with band energies (4 atoms, 128 k-points, with a search for the band edges): 9 s on 4 vCPUs (AMD EPYC)."]}}